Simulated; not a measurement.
{"formula": "La6As3PS2", "space_group": "C2/m", "property": "surface energy and work function", "of": {"face": "(1 1 -2)", "termination": "La6As3PS2, with La6As3PS2 at 3.03 Å beneath it as cut"}, "method": {"name": "r²SCAN+rVV10 on a slab", "program": "dft", "known_error": "In our r²SCAN tests, work functions were 0.2 eV too low on average and up to 0.7 (37 faces of 16 crystals), and five elements' mean surface energies within 21% of measurement; compounds' are untested."}, "notes": ["The surface stress is rough: in our test on one face of a metal, it went from 0.8 to 1.9 N/m with the mesh and the thickness.", "The cut breaks 5.5 La–As (3.02 to 3.06 Å), 3.6 La–S (3.02 to 3.04 Å) and 1.8 La–P (3.00 Å) bonds per nm², for the two new faces together.", "The slab is bare and stoichiometric. A learned potential (PET-OMat) chose its cut and starting positions, from which r²SCAN+rVV10 relaxed it. A reconstruction may have been missed, and no other thickness was tried."], "structure": {"cell": {"a": 18.639, "b": 4.286, "c": 8.552, "beta": 103.04}, "sites": [["La", "4i", 0.1647, 0, 0.5821], ["La", "4i", 0.1662, 0, 0.0828], ["La", "4i", 0.4997, 0, 0.2546], ["As", "2a", 0, 0, 0], ["As", "4i", 0.3324, 0, 0.6682], ["P", "2c", 0, 0, 0.5], ["S", "4i", 0.3323, 0, 0.165]], "relaxed_in": "r²SCAN+rVV10", "starting_structure": "a calculated one from the Alexandria database", "slab": {"atoms": 48, "thickness_A": 12.1, "surface_cell": {"a": 9.56, "b": 12.11, "gamma": 71.7}}}, "values": {"surface_energy_J_per_m2": 0.79, "work_function_eV": 2.84, "tensile_surface_stress_averaged_over_directions_N_per_m": 1.1, "outer_atoms_move_out_from_slab_middle_A": {"La": -0.11, "As": 0.05, "S": -0.02, "P": 0.0}}, "ground_state": {"method": "r²SCAN+rVV10", "program": "dft", "energy_above_hull_meV_per_atom": 7, "magnetic_order": "none"}, "run_times": {"this_property": ["The learned potential PET-OMat, first guess at the structure, which DFT may not use (12 atoms): 7 s on 4 vCPUs (Intel Xeon).", "The learned potential PET-OMat, screening and relaxations of candidate slabs, 3 runs (at most 112 atoms): from 24 s (1 face) to 2.8 min (17 faces) on 16 vCPUs, summing to 3.7 min.", "r²SCAN+rVV10 relaxation in a fixed cell, 4 runs (cell with vacuum): from 35 s (24 atoms, 45 k-points, 4 steps) to 1.8 min (48 atoms, 20 k-points, 6 steps) on 16 vCPUs, summing to 4.2 min.", "r²SCAN+rVV10 single point, 8 runs: from 44 s (12 atoms, 624 k-points) to 2.6 min (24 atoms, 91 k-points, cell with vacuum) on 16 vCPUs, summing to 13 min.", "Together these used 5.5 vCPU-hours.", "These runs were for 4 cuts of its faces together."]}}